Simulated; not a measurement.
{"formula": "TaNb5Te12", "space_group": "C2/m", "property": "relaxed structure and formation energy", "method": {"name": "r²SCAN+rVV10", "program": "dft", "known_error": "On layered crystals in our tests, it missed measured formation enthalpies by 0.08 eV per atom and volumes by 1.9% on average. Its competing phases and elements may have used any of our builds. Put on one zero, their energies agreed within 0.13 meV per atom in nine of ten, but about one magnetic run in fifty ended in another state."}, "notes": ["DFT took every step of the relaxation. No distortion of lower symmetry was looked for, except any that an order of spins or orbitals brings, so the crystal may be unstable against one.", "The values with spin–orbit coupling rest on a further run, with no atom moved and the spins started along c. All the others leave it out.", "The hull is built from a list of measured and predicted phases of these elements, in the same method. Most of those were relaxed by a learned potential and then loosely by DFT, which in a few left the potential's cell as it was.", "In our tests the cohesive energies of 22 transition metals missed by 0.4 eV per atom on average, and a compound carries its elements' errors in proportion.", "The states at the Fermi level are averaged over about 0.1 eV.", "A label such as Nb1 counts that element's sites, in the structure's order.", "The formation energy is relative to bcc Ta, bcc Nb and trigonal Te.", "Our list of phases has no other structure of this formula, so none was compared."], "caution": "Some of these results are doubtful; see the notes after them.", "values": {"formation_energy_eV_per_atom": -0.493, "energy_above_hull_meV_per_atom": 36, "cohesive_energy_eV_per_atom": 4.51, "band_gap_eV": 0.0, "states_at_fermi_level_per_eV_per_atom": 0.57, "unenhanced_sommerfeld_coefficient_mJ_per_K2_per_mol_of_atoms": 1.34, "density_g_per_cm3": 7.32, "volume_Å3_per_atom": 27.45, "magnetic_order": "ferrimagnetic", "kind_of_order_is_decided_in_this_method": false, "net_moment_μB_per_formula_unit": 0.02, "formation_energy_with_spin_orbit_eV_per_atom": -0.488, "band_gap_with_spin_orbit_eV": 0.0, "states_at_fermi_level_with_spin_orbit_per_eV_per_atom": 0.57, "dimensions_of_bonding": 2, "is_polar": false, "nearest_neighbours_Å": {"Ta–Te": 2.79, "Nb–Te": 2.8}, "neighbours": {"Ta": "6 Te at 2.79 Å [TaTe₆ octahedron, angles 82 to 98°]", "Nb1, Nb2 and Nb3": "6 Te at 2.80 Å [NbTe₆ octahedron, angles 82 to 98°]", "Te1 and Te4": "3 Nb at 2.80 Å", "Te2 and Te3": "1 Ta at 2.79 Å and 2 Nb at 2.80 Å"}, "shortest_distances_of_other_pairs_Å": {"Nb–Nb": 3.68, "Ta–Nb": 3.68}, "lowest_mixture_of_other_formulas": [{"formula": "NbTe2", "space_group": "C2/m", "share_of_atoms": 0.5, "formation_energy_eV_per_atom": -0.547, "structure_is_from": "the Materials Project"}, {"formula": "TaNb2Te6", "space_group": "Cm", "share_of_atoms": 0.5, "formation_energy_eV_per_atom": -0.511, "structure_is_by_analogy": true}], "energy_above_that_mixture_meV_per_atom": 36}, "structure": {"cell": {"a": 6.393, "b": 11.056, "c": 14.142, "beta": 98.7}, "sites": [["Ta", "2a", 0, 0, 0], ["Nb", "2d", 0, 0.5, 0.5], ["Nb", "4g", 0, 0.3333, 0], ["Nb", "4h", 0, 0.1666, 0.5], ["Te", "4i", 0.2104, 0, 0.6302], ["Te", "4i", 0.3751, 0, 0.1297], ["Te", "8j", 0.1226, 0.1659, 0.8702], ["Te", "8j", 0.2104, 0.3333, 0.6302]], "relaxed_in": "r²SCAN+rVV10", "before_relaxation": {"source": "a calculated one from the Alexandria database", "space_group": "C2/m", "cell": {"a": 6.366, "b": 11.045, "c": 14.824, "beta": 90.02}, "sites": [["Ta", "2a", 0, 0, 0], ["Nb", "2d", 0, 0.5, 0.5], ["Nb", "4g", 0, 0.3333, 0], ["Nb", "4h", 0, 0.1668, 0.5], ["Te", "4i", 0.1666, 0, 0.6248], ["Te", "4i", 0.3323, 0, 0.1245], ["Te", "8j", 0.1658, 0.1661, 0.8755], ["Te", "8j", 0.1667, 0.3333, 0.6248]]}}, "notes_on_the_results": {"notes": ["Through its 6 Te, Ta shares edges with 6 Nb. Through their 6 Te, Nb1 and Nb3 each share edges with 6 Nb. Through its 6 Te, Nb2 shares edges with 3 Ta and 3 Nb.", "The strongest bonds, judged by their lengths, form layers, and the shortest contact between those is Te–Te at 3.97 Å.", "The magnetic order is undecided, since the lowest states are too close to rank with confidence. DFT often gives a metal weak moments that the real one lacks, so this one's may not be real."]}, "run_times": {"relaxation_and_ground_state": ["The learned potential PET-MAD, first guess at the structure, which DFT may not use (18 atoms): 9 s on 4 vCPUs (AMD EPYC).", "r²SCAN+rVV10 single point, 53 runs: from 11 s (18 atoms, 80 k-points, light settings) to 10 min (36 atoms, 48 k-points, spin-polarised, light settings) on 16 vCPUs, summing to 1.8 h.", "r²SCAN+rVV10 single point (18 atoms, 16 k-points, spin-polarised): 51 s on 4 vCPUs (Intel Xeon).", "r²SCAN+rVV10 relaxation, 15 runs: from 22 s (18 atoms, 40 k-points, spin-polarised, 2 steps) to 11 min (36 atoms, 128 k-points, spin-polarised, 4 steps) on 16 vCPUs, summing to 45 min.", "r²SCAN+rVV10 single point with band energies (18 atoms, 192 k-points, bands at 145 k-points, spin-polarised): 2.9 min on 16 vCPUs (Intel Xeon).", "r²SCAN+rVV10 single point with density of states (18 atoms, 45 k-points, 360-point k-mesh for the density of states, spin-polarised): 64 s on 16 vCPUs (Intel Xeon).", "r²SCAN+rVV10+SOC single point with density of states (18 atoms, 45 k-points, 360-point k-mesh for the density of states): 3.2 min on 16 vCPUs (Intel Xeon).", "Together these used 42 vCPU-hours."]}}